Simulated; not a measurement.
{"formula": "K3Mo2O6F3", "space_group": "P6_3/mmc", "property": "refractive index and optical absorption", "method": {"name": "r²SCAN by independent particles, moved to HSE06's gap, without excitons, local fields, phonons or spin–orbit coupling", "program": "dft", "known_error": "In our tests on 54 crystals with direct gaps over 1.2 eV, it missed the refractive index measured below the gap by 3% on average, while Abbe numbers were about a quarter too high, and absorption near the edge was often only half the measured."}, "notes": ["The onsets share the error of HSE06's gap. In our tests on 35 oxides of early transition metals to which it gave over 4 eV, HSE06's gap was always wider than the measured one, mostly an edge of absorption, by 1.0 eV on average.", "The remaining notes are on the crystal's structure and ground state.", "In a wide-gap oxide of Ti, V, Nb, Ta, Mo or W, the gap in r²SCAN is typically 0 to 15% below the measured edge of absorption, by our tests."], "values": {"refractive_index_at_long_wavelengths": 1.77, "electronic_permittivity": 3.12, "refractive_index_at_589_nm": 1.8, "refractive_index_at_589_nm_by_polarisation": {"across c": 1.88, "along c": 1.63}, "birefringence_at_long_wavelengths": 0.227, "birefringence_at_589_nm": 0.252, "abbe_number": 32, "onset_of_direct_absorption_at_1_per_μm_eV": 5.74, "onset_above_band_gap_eV": 0.4, "onset_of_direct_absorption_at_10_per_μm_eV": 5.8, "direct_absorption_at_589_nm_per_μm": 0, "efficiency_of_an_ideal_solar_cell_0.5_μm_thick_by_direct_absorption_percent": 0.0}, "structure": {"cell": {"a": 5.892, "c": 14.841}, "sites": [["K", "2c", "1/3", "2/3", 0.25], ["K", "4f", "1/3", "2/3", 0.5498], ["Mo", "4e", 0, 0, 0.1387], ["O", "12k", 0.1565, 0.313, 0.093], ["F", "6h", 0.8605, 0.721, 0.25]], "relaxed_in": "r²SCAN", "starting_structure": "a guess, made by putting other elements into another crystal's structure, and relaxing or resizing it with learned potentials"}, "ground_state": {"method": "r²SCAN", "program": "dft", "energy_above_hull_meV_per_atom": 0, "magnetic_order": "none"}, "notes_on_the_results": {"notes": ["Every transition is moved up by 1.11 eV, which makes the least direct gap 5.35 eV, as in HSE06. That is also its band gap.", "The transition across r²SCAN's least direct gap, at Γ, is forbidden or nearly so: its Kane energy 2|p|²/m is under 0.01 eV. The first transition at that point whose mean Kane energy is 1 eV or more lies 0.46 eV higher.", "Direct absorption that is under 1 per μm, but can still matter in a thick piece, begins at the least direct gap of 5.35 eV.", "Some polarisation reaches 1 per μm at 5.74 eV, and at 6.13 eV all of them do, a spread of 0.39 eV. By axis, it is first reached at 5.74 eV across c and 6.13 eV along c.", "Up to 12 eV, the mean ε₂, smoothed by 0.1 eV, has 5 peaks, of which the lowest in energy and the most prominent are 8.3 at 6.3 eV, 3.3 at 8.8 eV, 4.5 at 10.6 eV and 3.2 at 11.7 eV."]}, "run_times": {"this_property": ["HSE06 single point with band energies (28 atoms, 32 k-points, bands at 2 k-points): 50 s on 16 vCPUs (Intel Xeon).", "r²SCAN single point with independent-particle optics (28 atoms, 50 k-points, 224 bands, k·p interpolation between the k-points): 83 s on 4 vCPUs (AMD EPYC).", "r²SCAN single point with independent-particle optics (28 atoms, 50 k-points, 1 k-point for the optics, 71 empty bands): 35 s on 4 vCPUs (Intel Xeon).", "Together these used 21 vCPU-minutes."]}}